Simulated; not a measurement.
{"material": "amorphous Si₇₂Zr₂₁Al₇ oxynitride with 72% N", "nominal_atomic_percent": {"Al": 2.86, "N": 42.55, "O": 16.55, "Si": 29.45, "Zr": 8.59}, "how_its_cells_were_made": "The learned potential PET-MAD-S 1.6 cooled 6 melts of about 99 atoms (starting temperature 3600 to 4000 K) at 79 to 88 K/ps, with its pressure corrected to DFT's, to 45% of their starting temperature, and then to 300 K in a few ps. VASP, in r²SCAN+rVV10 without spin, then relaxed each glass's atoms and volume at 0 K. Springs kept the hot anions from pairing. So fast a quench leaves more disorder than a real glass has, and the composition may really crystallise or unmix.", "cell": "Number 4 of 6. One cell's values scatter about the glass's.", "atoms_in_the_cell": {"Al": 3, "N": 43, "O": 16, "Si": 30, "Zr": 8}, "structure": {"method": "A learned potential's quench, last relaxed in r²SCAN+rVV10 by our DFT code.", "cubic_cell_side_angstrom": 10.592, "positions_angstrom": {"Al": [[2.85, 9.58, 9.85], [2.71, 1.83, 6.77], [7.4, 9.71, 7.77]], "N": [[3.95, 8.11, 6.01], [1.03, 9.51, 9.14], [2.12, 2.62, 5.19], [7.93, 1.53, 5.5], [9.28, 9.47, 4.67], [1.61, 2.72, 1.27], [6.63, 7.32, 3.6], [5.2, 9.36, 3.38], [4.22, 5.62, 7.51], [2.67, 0.34, 2.56], [7.73, 1.15, 0.01], [2.23, 5.72, 0.38], [4.1, 6.96, 2.31], [1.65, 6.89, 8.32], [3.92, 0.53, 6.24], [2.62, 8.64, 0.79], [0.1, 7.76, 6.36], [6.65, 6.16, 6.29], [8.46, 4.9, 10.32], [7.63, 0.47, 2.9], [0.15, 3.89, 4.29], [0.45, 10.32, 1.01], [10.37, 7.23, 10.58], [3.5, 2.84, 8.14], [8.21, 5.74, 2.05], [5.65, 3.46, 6.36], [8.04, 8.21, 6.83], [2.68, 4.48, 2.96], [10.48, 1.51, 9.78], [5.55, 4.42, 9.28], [2.12, 5.57, 5.6], [10.38, 0.98, 4.13], [9.63, 2.13, 1.77], [6.63, 6.93, 8.9], [2.7, 0.83, 9.92], [10.59, 4.95, 1.63], [1.64, 9.88, 5.37], [4.67, 5.56, 4.72], [6.06, 9.91, 6.52], [8.52, 0.58, 7.95], [4.51, 7.15, 10.1], [5.01, 1.4, 3.72], [6.4, 9.55, 9.42]], "O": [[6.34, 8.13, 1.09], [5.24, 4.62, 2.13], [0.98, 8.91, 3.12], [7.34, 4.68, 4.26], [0.22, 4.84, 9.04], [4.29, 2.74, 0.42], [9.1, 9.6, 9.93], [9.0, 6.72, 4.62], [5.52, 0.35, 1.19], [10.29, 2.37, 6.47], [5.34, 1.29, 9.26], [8.96, 5.76, 7.73], [8.58, 3.24, 8.02], [3.64, 9.28, 8.31], [1.47, 0.81, 7.5], [7.27, 2.97, 1.89]], "Si": [[4.19, 5.42, 3.06], [9.24, 8.06, 5.58], [9.0, 0.63, 9.56], [8.69, 0.5, 4.33], [3.88, 2.0, 9.59], [5.54, 7.94, 2.5], [1.6, 4.45, 1.48], [6.04, 8.05, 10.07], [5.11, 6.05, 8.92], [8.07, 1.56, 1.62], [1.05, 6.23, 9.76], [4.44, 9.65, 6.96], [3.32, 7.07, 0.76], [4.73, 3.96, 7.79], [0.36, 9.91, 4.3], [7.82, 6.19, 3.62], [9.15, 4.51, 8.86], [9.41, 5.9, 0.82], [0.36, 1.55, 0.9], [10.54, 9.02, 10.41], [6.11, 4.84, 5.42], [1.84, 4.25, 4.53], [7.61, 6.71, 7.53], [5.9, 0.22, 2.81], [3.65, 6.27, 6.01], [6.23, 0.4, 10.28], [1.21, 0.69, 9.07], [1.75, 9.67, 1.88], [0.41, 2.32, 5.0], [8.8, 1.94, 6.97]], "Zr": [[3.46, 2.2, 2.17], [6.53, 4.33, 0.59], [1.59, 8.88, 7.17], [6.08, 8.02, 5.44], [3.4, 10.23, 4.34], [5.77, 1.49, 5.65], [0.55, 5.92, 6.98], [9.29, 3.88, 2.81]]}}, "density": {"method": "The volume that VASP's r²SCAN+rVV10 gave after the learned potential's quench.", "known_error": "It was 4% from the measured density (root mean square) in 45 oxide glasses and dense films.", "g_per_cm3": 3.51}, "thermal_conductivity": {"method": "Calculated by the harmonic theory of Allen and Feldman, in r²SCAN+rVV10 without spin, by our plane-wave PAW DFT code. That relaxed the cell's atoms again at its volume, to 0.003 eV/Å, and found its force constants by perturbation theory, at 500 eV and Γ. They were interpolated to 4×4×4 wavevectors, with the long-ranged forces of the Born charges. A mode's diffusivity sums its couplings to the others by the heat flux, and we gave that sum's delta function a Gaussian's standard deviation of 1.7 meV, which is four spacings of the lower half of the modes. The modes have Bose–Einstein statistics, and the structure is frozen at every temperature. Anharmonicity, the long free paths of sound waves, any electrons' heat and a film's interfaces are left out.", "known_error": "It usually reads low, and it failed its check on films. For about 55 bulk oxide glasses at room temperature, it gave a median 0.8 of the measured value, and 0.65 to 1.1 for eight in ten. About a quarter of those were measured as diffusivities, which we multiplied by our own heat capacities. For 19 oxide and nitride films the median was 0.8 too, but that range was 0.5 to 1.6, and it predicted the changes between one laboratory's films no better than assuming none. In–Zn and In–Ga–Zn oxides read 0.45 to 0.75, and no oxide of Hf or Zr could be checked. Other temperatures are nearly unchecked, and the cold values can be much lower still, as Si₃N₄'s was at 100 K.", "at_300_k_w_per_m_k": 1.05, "along_x_y_and_z_at_300_k_w_per_m_k": [0.993, 0.969, 1.18], "by_temperature_w_per_m_k": {"100 K": 0.418, "150 K": 0.643, "200 K": 0.816, "250 K": 0.948, "300 K": 1.05, "400 K": 1.19, "500 K": 1.27, "600 K": 1.32}}, "dielectric_response": {"method": "Perturbation theory in r²SCAN+rVV10 by our DFT code, on a shifted 2×2×2 mesh, with the ions' part from the harmonic modes at Γ. One soft mode can dominate that part in a cell.", "known_error": "These weren't themselves checked against measurements. In 356 oxide cells both constants were a median 2% above those of a method in VASP, whose static constant erred by about 25% against measured oxides. That one was 1.6 to 1.8 times too high for five of nine films with much La or Zr, and only 0.4 to 0.6 of the four highest measured constants, those of Nb₂O₅, SrTa₂O₆, LaLuO₃ and a bismuth borate.", "electronic_dielectric_constant": 4.26, "static_dielectric_constant": 10.7, "mean_born_charges_e": {"Al": 2.79, "N": -2.56, "O": -2.14, "Si": 3.33, "Zr": 4.49}}, "run_times": ["r²SCAN+rVV10 relaxation, perturbation theory with a field and Allen–Feldman sums in our DFT code (100 atoms): 405 s on 16 vCPUs (AMD EPYC)."]}